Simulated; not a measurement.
{"formula": "V2O5", "space_group": "P2_1/c", "property": "electronic permittivity and Born charges", "method": {"name": "HSE06 perturbation theory, with the ions held, on the structure from r²SCAN+rVV10", "program": "dft", "known_error": "In our tests of HSE06 on 19 crystals without moments, the electronic permittivity was typically 2% from the measured one, and at worst 35% too low."}, "notes": ["The indices and the reflectance, at normal incidence, hold well below the gap and above the vibrations, and the polarisability is by Clausius and Mossotti's relation. A single permittivity is a mean over directions, and the single index and the reflectance follow from the mean electronic permittivity. The principal indices are listed lowest first, and the birefringence is their spread.", "Tensors have x along a and y in the plane of a and b, and a Born tensor is that of the atom at its site's listed position, with a row for each direction of the field. An element's sites are numbered in the structure's order.", "The structure's stability wasn't tested in HSE06.", "The remaining notes are on the crystal's structure and ground state.", "In our tests on thirteen oxides of pentavalent V, the gap in r²SCAN was from 13% narrower than the measured one to 30% wider, and more often wider."], "caution": "The crystal's structure or ground state is in some doubt; see the notes after the results.", "structure": {"cell": {"a": 5.078, "b": 5.363, "c": 7.907, "beta": 114.57}, "sites": [["V", "4e", 0.2901, 0.0352, 0.219], ["O", "2a", 0, 0, 0], ["O", "4e", 0.1864, 0.5587, 0.8712], ["O", "4e", 0.4305, 0.1573, 0.7801]], "relaxed_in": "r²SCAN+rVV10", "starting_structure": "a calculated one from the Alexandria database"}, "values": {"electronic_permittivity": 4.02, "refractive_index": 2.0, "principal_refractive_indices": [1.86, 2.027, 2.119], "birefringence": 0.258, "reflectance_below_the_gap": 0.112, "electronic_polarisability_Å3_per_formula_unit": 11.7, "electronic_permittivity_tensor": [[3.95, 0, 0.51], [0, 4.11, 0], [0.51, 0, 4.0]], "born_charges_e": [{"site": "V", "mean": 5.17, "tensor": [[4.97, 0.63, 1.15], [-1.04, 5.38, 0.41], [1.16, 0.5, 5.16]]}, {"site": "O1", "mean": -2.86, "tensor": [[-2.15, -0.23, -3.07], [0.14, -0.72, -0.03], [-2.48, -0.74, -5.71]]}, {"site": "O2", "mean": -1.2, "tensor": [[-1.39, 0.46, 0.79], [0.23, -0.7, -0.24], [0.78, -0.41, -1.51]]}, {"site": "O3", "mean": -2.54, "tensor": [[-2.5, 2.38, -0.41], [2.54, -4.33, 0.57], [-0.71, 0.87, -0.8]]}]}, "measured": ["Measured on V2O5 (Pmmn): electronic permittivity 4.", "Measured on V2O5 (Pmmn): refractive index 2.42."], "ground_state": {"method": "r²SCAN+rVV10", "program": "dft", "energy_above_hull_meV_per_atom": 63, "magnetic_order": "none"}, "notes_on_the_results": {"notes": ["Light that passes straight through the layers has indices of 2.027 and 2.119, which differ by 0.092.", "The remaining notes are on the crystal's structure and ground state.", "The crystal lies 63 meV per atom above another structure of this formula, one from our own calculations in space group P4/n.", "Another structure of this formula, a measured one (COD 2020756) in space group Pmmn, lies 49 meV per atom below the crystal."]}, "run_times": {"this_property": ["HSE06 single point (14 atoms, 24 k-points): 15 s on 16 vCPUs (AMD EPYC).", "HSE06 DFPT permittivity and Born charges with their ground state (14 atoms, 24 k-points): 5.7 min on 16 vCPUs (AMD EPYC).", "Together these used 96 vCPU-minutes."]}}